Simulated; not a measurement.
{"formula": "La4RhPSe2", "space_group": "P2/m", "property": "Bader charges", "method": {"name": "r²SCAN+rVV10, with Bader's analysis of the density", "program": "our DFT code", "known_error": "In our tests on over 100 crystals, our DFT code's and VASP's mean charges of an element differed by 0.01 e in the median, and by about 0.3 e at most, in perchlorates, where our DFT code's match a calculation with all the electrons."}, "notes": ["A Bader charge is not an oxidation state: in a salt it's usually smaller, and in an alloy it also counts how the atoms share the space.", "Our own script averages the atoms' charges, and gives any maximum of the density on a bond between two like atoms of a non-metal or metalloid to those atoms.", "Electrons between the atoms, as in an electride, count as an atom's unless the density has a maximum there."], "structure": {"cell": {"a": 7.396, "b": 4.223, "c": 7.483, "beta": 107.96}, "sites": [["La", "2m", 0.2476, 0, 0.7727], ["La", "2n", 0.244, 0.5, 0.2337], ["Rh", "1a", 0, 0, 0], ["P", "1e", 0.5, 0.5, 0], ["Se", "1f", 0, 0.5, 0.5], ["Se", "1g", 0.5, 0, 0.5]], "relaxed_in": "r²SCAN+rVV10", "starting_structure": "a calculated one from the Alexandria database"}, "values": {"mean_charges_e": {"La": 1.58, "Rh": -1.74, "P": -1.81, "Se": -1.39}, "mean_basin_volumes_Å3": {"La": 22.8, "Rh": 31.9, "P": 31.7, "Se": 33.7}}, "ground_state": {"method": "r²SCAN+rVV10", "program": "our DFT code", "energy_above_hull_meV_per_atom": 81, "magnetic_order": "none"}, "run_times": {"this_property": ["Our DFT code, r²SCAN+rVV10 single point with Bader charges (8 atoms, 384 k-points): 18 s on 16 vCPUs (Intel Xeon)."]}}